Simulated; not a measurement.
{"formula": "YbPdGa", "space_group": "Pnma", "property": "surface energy and work function", "of": {"face": "(1 0 0)", "termination": "Yb, with Ga at 1.04 Å beneath it as cut"}, "method": {"name": "r²SCAN on a slab", "program": "dft", "known_error": "In our r²SCAN tests, work functions were 0.2 eV too low on average and up to 0.7 (37 faces of 16 crystals), and five elements' mean surface energies within 21% of measurement; compounds' are untested."}, "notes": ["The surface stress is rough: in our test on one face of a metal, it went from 0.8 to 1.9 N/m with the mesh and the thickness.", "The cut breaks 17.9 Yb–Ga (3.11 to 3.16 Å), 11.9 Yb–Pd (3.12 Å), 11.9 Yb–Yb (3.57 to 3.67 Å) and 6.0 Pd–Ga (2.65 Å) bonds per nm², for the two new faces together.", "The slab is bare and stoichiometric. A learned potential (PET-OMat) chose its cut and starting positions, from which r²SCAN relaxed it. A reconstruction may have been missed, and no other thickness was tried.", "The values leave out spin–orbit coupling.", "The remaining notes are on the crystal's structure and ground state.", "r²SCAN binds trivalent Yb too weakly, by about 0.6 eV for each Yb atom beyond its usual error, and divalent YbCl₂ by 0.4, in our tests against measurement. It also puts Yb's filled 4f levels too high, which narrows the gap of a compound of divalent Yb or closes it."], "caution": "The crystal's structure or ground state is in some doubt; see the notes after the results.", "values": {"surface_energy_J_per_m2": 1.21, "work_function_eV": 2.64, "tensile_surface_stress_averaged_over_directions_N_per_m": 1.0, "outer_atoms_move_out_from_slab_middle_A": {"Yb": -0.12}}, "structure": {"cell": {"a": 6.927, "b": 4.399, "c": 7.635}, "sites": [["Yb", "4c", 0.0178, 0.25, 0.192], ["Pd", "4c", 0.2858, 0.25, 0.8955], ["Ga", "4c", 0.1676, 0.25, 0.5733]], "relaxed_in": "r²SCAN", "starting_structure": "a calculated one from the Materials Project", "slab": {"atoms": 24, "thickness_A": 13.9, "surface_cell": {"a": 4.4, "b": 7.63, "gamma": 90.0}}}, "ground_state": {"method": "r²SCAN", "program": "dft", "energy_above_hull_meV_per_atom": 0, "magnetic_order": "none"}, "notes_on_the_results": {"notes": ["Another cut of this face gives 1.2 J/m², as the mean of its two sides.", "Another cut of this face gives 1.21 J/m², as the mean of its two sides.", "The remaining notes are on the crystal's structure and ground state.", "Learned potentials relaxed some other structures of this formula and put them higher, and DFT didn't calculate them, so one may still be lower.", "Spin–orbit coupling takes the ground state's density of states at the Fermi level from 0.94 to 1.65 per eV per atom. So large a change may come from a sharp peak, and is then unreliable."]}, "run_times": {"this_property": ["The learned potential PET-OMat, first guess at the structure, which DFT may not use (12 atoms): 12 s on 4 vCPUs (AMD EPYC).", "The learned potential PET-OMat, screening and relaxations of candidate slabs, 4 runs (at most 112 atoms): from 35 s (1 face) to 4.0 min (14 faces) on 16 vCPUs (AMD EPYC), summing to 6.8 min.", "r²SCAN relaxation in a fixed cell, 7 runs (cell with vacuum): from 43 s (24 atoms, 54 k-points, 5 steps) to 3.8 min (48 atoms, 27 k-points, 4 steps) on 16 vCPUs (Intel Xeon), summing to 13 min.", "r²SCAN single point, 11 runs: from 30 s (12 atoms, 936 k-points) to 6.7 min (48 atoms, 52 k-points, cell with vacuum) on 16 vCPUs (Intel Xeon), summing to 19 min.", "Together these used 10 vCPU-hours.", "These runs were for 7 cuts of its faces together."]}}